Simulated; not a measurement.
{"formula": "Ba3ZnON2", "space_group": "P4/mmm", "property": "Bader charges", "method": {"name": "r²SCAN, with Bader's analysis of the density", "program": "our DFT code", "known_error": "In our tests on over 100 crystals, our DFT code's and VASP's mean charges of an element differed by 0.01 e in the median, and by about 0.3 e at most, in perchlorates, where our DFT code's match a calculation with all the electrons."}, "notes": ["Sites are numbered by element in the order of the structure's list, and are given only where an element's atoms differ by 0.05 e or more.", "A Bader charge is not an oxidation state: in a salt it's usually smaller, and in an alloy it also counts how the atoms share the space.", "Our own script averages the atoms' charges, and gives any maximum of the density on a bond between two like atoms of a non-metal or metalloid to those atoms."], "structure": {"cell": {"a": 4.107, "c": 9.167}, "sites": [["Ba", "1a", 0, 0, 0], ["Ba", "2h", 0.5, 0.5, 0.2818], ["Zn", "1b", 0, 0, 0.5], ["O", "1c", 0.5, 0.5, 0], ["N", "2g", 0, 0, 0.3011]], "relaxed_in": "r²SCAN", "starting_structure": "a calculated one from the Materials Project"}, "values": {"mean_charges_e": {"Ba": 1.41, "Zn": 0.52, "O": -1.46, "N": -1.65}, "charges_of_unlike_sites_e": {"Ba1": 1.46, "Ba2": 1.39}, "mean_basin_volumes_Å3": {"Ba": 26.2, "Zn": 20.2, "O": 18.0, "N": 18.9}}, "ground_state": {"method": "r²SCAN", "program": "our DFT code", "energy_above_hull_meV_per_atom": 9, "magnetic_order": "none"}, "notes_on_the_results": {"notes": ["The remaining notes are on the crystal's structure and ground state.", "At its size, the gap in r²SCAN is typically 20 to 40% too narrow, by our tests, and can be under half the real one."]}, "run_times": {"this_property": ["Our DFT code, r²SCAN single point with Bader charges (7 atoms, 256 k-points): 8 s on 4 vCPUs (AMD EPYC)."]}}